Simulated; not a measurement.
{"formula": "YFePd6", "space_group": "P4/mmm", "property": "magnetic ground state among collinear orders", "method": {"name": "r²SCAN", "program": "dft", "known_error": "On metals of V to Ni other than oxides and halides in our tests, it told rightly whether a magnet has a net moment or is an antiferromagnet in 82 of 96, made strong magnets' net moments 14% too large on average, and gave moments to 13 of 22 that have no magnetic order. Its competing phases and elements may have used any of our builds. Put on one zero, their energies agreed within 0.13 meV per atom in nine of ten, but about one magnetic run in fifty ended in another state."}, "notes": ["The moments are spins alone, and a site's is that within a sphere whose radius is about 0.4 of its atom's shortest bond.", "A label such as Pd1 counts that element's sites, in the structure's order.", "Moments that are too large can reverse the polarisation's sign, as they do in iron.", "r²SCAN puts the magnetic metals Cr, Fe and Co too low in energy beside many of their compounds, so one that has been made can seem unstable, most of all where that element is among its competing phases.", "In our tests r²SCAN made most magnetic metals' net moments too large, a few by over half. A weak moment can be several times too large, and even a large one may not be real."], "caution": "Some of these results are doubtful; see the notes after them.", "structure": {"cell": {"a": 4.002, "c": 7.897}, "sites": [["Y", "1a", 0, 0, 0], ["Fe", "1b", 0, 0, 0.5], ["Pd", "1c", 0.5, 0.5, 0], ["Pd", "1d", 0.5, 0.5, 0.5], ["Pd", "4i", 0, 0.5, 0.2687]], "relaxed_in": "r²SCAN", "starting_structure": "a calculated one from the Alexandria database"}, "values": {"magnetic_order": "ferromagnetic", "kind_of_order_is_decided_in_this_method": true, "net_moment_μB_per_formula_unit": 4.36, "magnetisation_T": 0.4, "site_moments_μB": {"Y": -0.03, "Fe": 3.61, "Pd1": 0.05, "Pd2": 0.23, "Pd3": 0.19}, "spin_polarisation_at_fermi_level_percent": -27, "list_of_orders": [{"order": "parallel spins", "energy_meV_per_magnetic_atom": 0}, {"order": "spins opposed in none of the Fe–Fe pairs at 4.00 Å and half at 7.90 Å", "energy_meV_per_magnetic_atom": 19.5}, {"order": "spins opposed in none of the Fe–Fe pairs at 4.00 Å and all at 7.90 Å", "energy_meV_per_magnetic_atom": 43}, {"order": "spins opposed in half of the Fe–Fe pairs at 4.00 Å and all at 7.90 Å", "energy_meV_per_magnetic_atom": 46}, {"order": "spins opposed in all of the Fe–Fe pairs at 4.00 Å and none at 7.90 Å", "energy_meV_per_magnetic_atom": 75}]}, "ground_state": {"method": "r²SCAN", "program": "dft", "energy_above_hull_meV_per_atom": 31}, "notes_on_the_results": {"notes": ["By their coarse meshes of k-points, the list's energies can be several meV off.", "The polarisation is averaged over about 0.1 eV, and is negative since it favours the minority spin.", "This is the lowest state found from eight collinear starts. The list's distances and energies, per Fe, are from rougher runs with fewer k-points, on the structure relaxed from parallel spins. With the full k-points, and relaxed only where that promised a gain, the best other state of short period (spins opposed in none of the pairs at 4.00 Å and all at 7.90 Å) lies 38 meV per Fe higher. An order that turns over less often, as with two layers up and two down, or unevenly, as with one spin in four, lies closer to parallel spins, at +17.3 meV per Fe with the full k-points, but isn't counted as the best other state. The list leaves out further states, from +47 up."]}}